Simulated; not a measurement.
{"formula": "MgCoSi2O6", "space_group": "C2/c", "property": "band gap", "method": {"name": "HSE06, without phonons or spin–orbit coupling", "program": "dft", "known_error": "In our tests on 44 magnetic insulators of 3d metals, HSE06 missed the measured gap, mostly an edge of absorption, by 0.7 eV on average, and was usually too wide."}, "notes": ["Whether the gap is direct is judged in the zone of the magnetic cell, which is twice as large as the crystal's primitive cell and folds its bands.", "Excitations within a partly filled d shell can absorb light far below this gap.", "The remaining notes are on the crystal's structure and ground state.", "r²SCAN+U can choose the wrong magnetic order, or give one to a crystal that really has none."], "structure": {"cell": {"a": 10.072, "b": 8.788, "c": 5.342, "beta": 112.36}, "sites": [["Mg", "4e", 0, 0.2407, 0.25], ["Co", "4e", 0, 0.5964, 0.25], ["Si", "8f", 0.2068, 0.0896, 0.7038], ["O", "8f", 0.1197, 0.405, 0.1674], ["O", "8f", 0.1215, 0.2466, 0.6524], ["O", "8f", 0.1514, 0.026, 0.3869]], "relaxed_in": "r²SCAN+U (U = 2.3 eV on Co)", "starting_structure": "a calculated one from the Alexandria database"}, "values": {"band_gap_eV": 4.53, "gap_type": "direct", "least_direct_gap_eV": 4.53, "sizes_of_the_largest_moments_within_atomic_spheres_μB": {"Co": 2.63}}, "ground_state": {"method": "r²SCAN+U", "program": "dft", "energy_above_hull_meV_per_atom": 25, "band_gap_eV": 3.64, "magnetic_order": "antiferromagnetic"}, "notes_on_the_results": {"notes": ["The remaining notes are on the crystal's structure and ground state.", "The crystal lies 25 meV per atom above another structure of this formula, one from the Materials Project in space group Pbca."]}, "run_times": {"this_property": ["HSE06 single point with band energies (40 atoms, 16 k-points, bands at 4 k-points, spin-polarised): 3.5 min on 16 vCPUs (Intel Xeon)."]}}